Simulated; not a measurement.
{"formula": "C14H17ClN2O3", "space_group": "P-1", "property": "Bader charges", "method": {"name": "r²SCAN+rVV10, with Bader's analysis of the density", "program": "our DFT code", "known_error": "In our tests on over 100 crystals, our DFT code's and VASP's mean charges of an element differed by 0.01 e in the median, and by about 0.3 e at most, in perchlorates, where our DFT code's match a calculation with all the electrons."}, "notes": ["Sites are numbered by element in the order of the structure's list, and are given only where an element's atoms differ by 0.05 e or more.", "A Bader charge is not an oxidation state: in a salt it's usually smaller, and in an alloy it also counts how the atoms share the space.", "Our own script averages the atoms' charges, and gives any maximum of the density on a bond between two like atoms of a non-metal or metalloid to those atoms.", "The remaining notes are on the crystal's structure and ground state.", "In a crystal of molecules, the gap in r²SCAN+rVV10 was typically 35 to 45% narrower than by G₀W₀ in our tests."], "values": {"mean_charges_e": {"C": 0.28, "H": 0.08, "O": -1.19, "N": -0.68, "Cl": -0.29}, "charges_of_unlike_sites_e": {"C1": -0.01, "C2": 0.44, "C3": 0.0, "C4": 1.63, "C5": -0.04, "C6": 0.01, "C7": 0.55, "C8": -0.05, "C9": 0.36, "C10": 0.98, "C11": 0.07, "C12": -0.02, "C13": 0.0, "C14": -0.03, "H1": 0.03, "H2": 0.04, "H3": 0.06, "H4": 0.01, "H5": 0.01, "H6": 0.04, "H7": 0.05, "H8": 0.05, "H9": 0.14, "H10": 0.07, "H11": 0.03, "H12": 0.02, "H13": 0.51, "H14": 0.05, "H15": 0.11, "H16": 0.06, "H17": 0.03, "O1": -1.14, "O2": -1.24, "O3": -1.18, "N1": -0.6, "N2": -0.76}, "mean_basin_volumes_Å3": {"C": 8.9, "H": 6.3, "O": 16.3, "N": 11.3, "Cl": 29.0}}, "structure": {"cell": {"a": 6.706, "b": 9.093, "c": 11.652, "alpha": 94.34, "beta": 100.9, "gamma": 102.92}, "sites": [["C", "2i", 0.0255, 0.4757, 0.1965], ["C", "2i", 0.073, 0.6113, 0.131], ["C", "2i", 0.1565, 0.7668, 0.5242], ["C", "2i", 0.1897, 0.8765, 0.1727], ["C", "2i", 0.2063, 0.9028, 0.7241], ["C", "2i", 0.2134, 0.9119, 0.6061], ["C", "2i", 0.2589, 0.0096, 0.2636], ["C", "2i", 0.2578, 0.0307, 0.8068], ["C", "2i", 0.2771, 0.0587, 0.5734], ["C", "2i", 0.3294, 0.1632, 0.235], ["C", "2i", 0.3371, 0.1848, 0.1082], ["C", "2i", 0.3195, 0.1738, 0.7724], ["C", "2i", 0.3307, 0.1906, 0.656], ["C", "2i", 0.4001, 0.3465, 0.6211], ["H", "2i", 0.0355, 0.6266, 0.8672], ["H", "2i", 0.0663, 0.376, 0.9297], ["H", "2i", 0.0318, 0.7654, 0.4488], ["H", "2i", 0.0938, 0.5143, 0.7532], ["H", "2i", 0.1107, 0.6709, 0.5725], ["H", "2i", 0.1658, 0.4627, 0.2555], ["H", "2i", 0.1939, 0.6053, 0.0809], ["H", "2i", 0.1588, 0.791, 0.7511], ["H", "2i", 0.179, 0.1559, 0.0536], ["H", "2i", 0.2465, 0.0167, 0.897], ["H", "2i", 0.2873, 0.7512, 0.4857], ["H", "2i", 0.2888, 0.3701, 0.5473], ["H", "2i", 0.3411, 0.1944, 0.4386], ["H", "2i", 0.3604, 0.2747, 0.8363], ["H", "2i", 0.4264, 0.1123, 0.0737], ["H", "2i", 0.4205, 0.4336, 0.6946], ["H", "2i", 0.4493, 0.6376, 0.4055], ["O", "2i", 0.1483, 0.7448, 0.2174], ["O", "2i", 0.168, 0.8841, 0.0669], ["O", "2i", 0.382, 0.2736, 0.3123], ["N", "2i", 0.2467, 0.9779, 0.3717], ["N", "2i", 0.2934, 0.0852, 0.4584], ["Cl", "2i", 0.4573, 0.376, 0.0924]], "relaxed_in": "r²SCAN+rVV10", "starting_structure": "a measured one from the Crystallography Open Database"}, "ground_state": {"method": "r²SCAN+rVV10", "program": "our DFT code", "energy_above_hull_meV_per_atom": 240, "magnetic_order": "none"}, "notes_on_the_results": {"notes": ["The remaining notes are on the crystal's structure and ground state.", "Its volume ends 8% smaller than in the measured structure from which it began. The calculation leaves out thermal and zero-point expansion."]}, "run_times": {"this_property": ["Our DFT code, r²SCAN+rVV10 single point with Bader charges (74 atoms, 72 k-points): 97 s on 16 vCPUs (Intel Xeon)."]}}